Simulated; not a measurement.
{"formula": "BaSi4O9", "space_group": "P321", "property": "surface energy and band edges", "of": {"face": "(1 0 -1 0)", "terminations": ["O, with SiO at 0.11 Å, SiO at 0.45 Å, O at 0.56 Å, O at 1.10 Å, O at 1.28 Å and BaSi2 at 1.90 Å beneath it as cut", "O, with O at 0.17 Å and BaSi2O at 0.82 Å beneath it as cut"]}, "method": {"name": "r²SCAN on a slab", "program": "dft"}, "notes": ["The cut breaks 9.9 Ba–O (2.74 to 3.14 Å) and 7.9 Si–O (1.61 to 1.77 Å) bonds per nm², for the two new faces together.", "The slab's two sides differ, so its energy and stress are their means, and any pair of numbers is in the order of the terminations.", "The slab is bare and stoichiometric. A learned potential (PET-OMat) chose its cut.", "The remaining notes are on the crystal's structure and ground state.", "The measured crystal that matches it was made under high pressure, and may be only metastable at normal pressure.", "A real form can lie above another if it is made at high pressure or temperature. DFT can also misrank two forms, as r²SCAN puts rutile above anatase, and hcp Co above bcc.", "The gap in r²SCAN is typically 20 to 30% too narrow, by our tests."], "caution": "Some of these results are doubtful; see the notes after them.", "values": {"mean_surface_energy_J_per_m2": null, "ionisation_energy_eV": null, "electron_affinity_eV": null}, "structure": {"cell": {"a": 11.266, "c": 4.487}, "sites": [["Ba", "3e", 0.3343, 0, 0], ["Si", "1a", 0, 0, 0], ["Si", "2d", "1/3", "2/3", 0.9032], ["Si", "3f", 0.8188, 0, 0.5], ["Si", "6g", 0.1477, 0.6649, 0.4125], ["O", "3f", 0.5289, 0, 0.5], ["O", "6g", 0.0713, 0.1491, 0.7657], ["O", "6g", 0.1114, 0.7863, 0.33], ["O", "6g", 0.186, 0.6018, 0.1308], ["O", "6g", 0.2586, 0.7406, 0.6759]], "relaxed_in": "r²SCAN", "starting_structure": "a measured one from the Crystallography Open Database", "slab": {"atoms": 126, "thickness_A": 29.3, "surface_cell": {"a": 4.49, "b": 11.27, "gamma": 90.0}}}, "ground_state": {"method": "r²SCAN", "program": "dft", "energy_above_hull_meV_per_atom": 30, "magnetic_order": "none"}, "notes_on_the_results": {"notes": ["As cut, the slab has an electric field inside, from a polar cut or from charge that passes between its sides, and it wasn't relaxed. Another termination of this face needn't have one. Such a field tilts a slab's levels, and makes its energy depend on its thickness. So its figures are unreliable, and none is given as a value.", "The remaining notes are on the crystal's structure and ground state.", "The crystal's relaxation began in space group P3 with 42 atoms in the primitive cell, and ended within 0.03 Å of the higher symmetry of space group P321.", "Another structure of this formula, one from the Materials Project in space group P-6c2, lies 21 meV per atom below the crystal."], "on_the_method": {"known_error": "None applies, since it gives no value."}}, "run_times": {"this_property": ["The learned potential PET-OMat, first guess at the structure, which DFT may not use (42 atoms): 13 s on 4 vCPUs (Intel Xeon).", "The learned potential PET-OMat, screening and relaxations of candidate slabs, 7 runs: from 9 s (at most 128 atoms) to 9.7 min (at most 200 atoms, 5 faces) on 16 vCPUs, summing to 37 min.", "r²SCAN single point, 24 runs: from 23 s (84 atoms, 6 k-points, cell with vacuum) to 19 min (252 atoms, 20 k-points, cell with vacuum) on 16 vCPUs (AMD EPYC), summing to 2.1 h.", "r²SCAN single point, 5 runs (42 atoms): from 30 s (24 k-points) to 52 s (50 k-points) on 4 vCPUs (AMD EPYC), summing to 3.1 min.", "r²SCAN relaxation in a fixed cell, 5 runs (cell with vacuum): from 46 s (84 atoms, 8 k-points, 7 steps) to 14 min (210 atoms, 12 k-points, 11 steps) on 16 vCPUs (AMD EPYC), summing to 24 min.", "r²SCAN single point with band energies, 2 runs (cell with vacuum): 3.4 min (126 atoms, 10 k-points, bands at 26 k-points) and 17 min (210 atoms, 25 k-points, bands at 14 k-points) on 16 vCPUs (AMD EPYC).", "r²SCAN single point with band energies (42 atoms, 20 k-points, bands at 1 k-point): 20 s on 4 vCPUs (AMD EPYC).", "HSE06 single point with band energies (42 atoms, 20 k-points, bands at 1 k-point): 47 s on 16 vCPUs (AMD EPYC).", "HSE06 single point (84 atoms, 6 k-points, cell with vacuum): 22 min on 16 vCPUs (AMD EPYC).", "HSE06 single point (126 atoms, 4 k-points, cell with vacuum): 97 min on 32 vCPUs (AMD EPYC).", "Together these used 113 vCPU-hours.", "These runs were for 8 cuts of its faces together."]}}